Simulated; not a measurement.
{"formula": "CaGeF4", "space_group": "Amm2", "property": "Bader charges", "method": {"name": "r²SCAN, with Bader's analysis of the density", "program": "our DFT code", "known_error": "In our tests on over 100 crystals, our DFT code's and VASP's mean charges of an element differed by 0.01 e in the median, and by about 0.3 e at most, in perchlorates, where our DFT code's match a calculation with all the electrons."}, "notes": ["A Bader charge is not an oxidation state: in a salt it's usually smaller, and in an alloy it also counts how the atoms share the space.", "Our own script averages the atoms' charges, and gives any maximum of the density on a bond between two like atoms of a non-metal or metalloid to those atoms.", "The remaining notes are on the crystal's structure and ground state.", "The gap of a halide in r²SCAN is typically 25 to 35% too narrow, by our tests."], "values": {"mean_charges_e": {"Ca": 1.71, "Ge": 1.55, "F": -0.82}, "mean_basin_volumes_Å3": {"Ca": 11.8, "Ge": 14.7, "F": 14.4}}, "structure": {"cell": {"a": 5.389, "b": 5.519, "c": 5.682}, "sites": [["Ca", "2a", 0, 0, 0], ["Ge", "2b", 0.5, 0, 0.4354], ["F", "8f", 0.2461, 0.2309, 0.2675]], "relaxed_in": "r²SCAN", "starting_structure": "a calculated one from the Alexandria database"}, "ground_state": {"method": "r²SCAN", "program": "our DFT code", "energy_above_hull_meV_per_atom": 149, "magnetic_order": "none"}, "run_times": {"this_property": ["Our DFT code, r²SCAN single point with Bader charges (6 atoms, 500 k-points): 10 s on 4 vCPUs (AMD EPYC)."]}}